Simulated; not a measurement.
{"material": "amorphous SiO₂/largely crystalline HfO₂ with an oxide layer of 50% Sc and 50% Te", "family": "dipole layers between amorphous silica and largely crystalline hafnia", "design": {"dopant": "Sc", "codopant": "Te", "share": 50}, "added_cations_1e14_per_cm2": {"Sc": 3.63, "Te": 3.63}, "method": "Learned potentials made this structure. NEP89 quenched the two films, and PET-MAD relaxed them, and then, with every mass set to 25 u, melted the middle of the stack at 5000 K, held it at 3200 K for 4.5 ps, cooled it to 1400 K in 9 ps and then to 100 K, and relaxed it. r²SCAN at 500 eV (PAW, Γ point, dipole correction) then relaxed it for up to 12 steps, towards 0.12 eV/Å. Atoms tagged 0 stayed where the potentials put them, and those tagged 2 moved as one body. The undoped stacks' and crystalline oxides' values were calculated beforehand in the DFT code, with the same PAW files. A threshold shift is the vacuum step of a blank, which is the same stack with a layer of HfO₂, less this stack's.", "check_against_measurements": "This method missed its check: for six elements, differences between mean shifts were 0.32 V off, where 0.25 was allowed and predicting no change gives 0.44. That supports a large change's direction, and not its size. The other quantities are unchecked. Measured with Sc alone, in other stacks: −0.05 V for a whole film of its oxide, with fixed charge taken out (Adachi et al., ECS Transactions 11(4), 157, 2007). No measured shift was compared for Te.", "limits": "There is no silicon channel, gate metal or fixed charge, and the layer was put at the interface by hand. The potentials have no explicit long-range electrostatics. PET-MAD's energies favour large dipoles more than r²SCAN's do, so it probably exaggerates differences between layers. The slab's free faces can set its gap. The melt's height is fixed by an assumed volume for each oxide, which the added thickness mostly repeats.", "note": "This is one small glass. Its step scatters from glass to glass by 0.6 to 1.2 V, depending on the layer, so only the mean of many is a prediction. A state's shares are as the DFT code divides it among the atoms, and another division would give other shares.", "zero_of_the_shifts": "The blank only adds HfO₂ to HfO₂, which should shift nothing, yet its vacuum step lies 0.26 ± 0.05 V from that of the stack with no layer, for an unknown cause. So the zero of these shifts is unsure by about that much, and those from the blank were mostly more negative than the measured ones.", "threshold_shift_of_all_cells_V": {"mean": -0.511, "standard_error": 0.065, "cells": 126, "mean_from_the_stack_with_no_layer": -0.248}, "r2SCAN": {"vacuum_step_hafnia_less_silica_eV": -1.376, "slab_gap_eV": 3.535, "highest_filled_state_shares": {"Si": 0.0, "O": 0.95, "Hf": 0.05, "Te": 0.0, "Sc": 0.0}, "lowest_empty_state_shares": {"Si": 0.01, "O": 0.42, "Hf": 0.02, "Te": 0.48, "Sc": 0.07}, "threshold_shift_V": -0.318, "largest_force_left_eV_per_angstrom": 0.108, "dopants": {"Sc": {"effective_coordination_number": 4.74, "oxygen_bond_angstrom": 2.063, "share_of_its_oxygens_on_Si": 0.56, "share_of_its_oxygens_on_Hf": 0.19}, "Te": {"effective_coordination_number": 3.21, "oxygen_bond_angstrom": 1.925, "share_of_its_oxygens_on_Si": 0.29, "share_of_its_oxygens_on_Hf": 0.5}}, "Si_O_Si_bridges": 40, "oxygens_on_one_Si": 16, "O_O_bonds": 0}, "structure_from_the_learned_potentials": {"cell_angstrom": [10.5, 10.5, 29.0], "elements": "Si O O O O O Si O O O O O Si Si O Si O O O Si O O O Si O Si Si Si O O Si Si O Si Si Si O O O Si Si O Si O O Si O O O O O Si O Si O O O O Si O Si O Si O O O O O O O O O O O O O O O Hf Hf O O O O O Hf Hf Hf Hf O O O O O O O Hf O Hf Hf O Hf O Hf Hf O O O O O Hf O O O O O O Hf O O O Hf O O Hf Hf O Hf O O Hf O Hf Hf O Hf O O O O O O Hf Hf Te O O O Sc O Te O Sc O O O O O Te O Sc O O Te Sc O", "tags": "1101111100111111100001001000011101100010000010000010101010100010111001111112221212212121112122112122222122211121121221121211111222122122111222111111111111111111111111", "positions_angstrom": [[10.146, 1.169, 11.508], [1.688, 5.29, 16.61], [5.498, 1.942, 7.579], [3.498, 8.119, 9.738], [8.542, 1.271, 12.044], [5.148, 10.32, 10.228], [2.533, 6.907, 9.153], [6.178, 6.56, 14.507], [8.62, 5.064, 6.48], [3.021, 6.167, 7.786], [9.678, 6.698, 13.521], [3.678, 3.09, 14.255], [4.998, 8.709, 10.195], [9.94, 5.289, 12.766], [5.046, 8.168, 11.68], [8.27, 6.262, 10.554], [9.175, 5.132, 11.367], [2.45, 4.68, 5.577], [6.457, 4.384, 7.808], [3.416, 8.642, 6.041], [3.221, 0.674, 7.219], [8.336, 5.892, 8.968], [1.993, 8.897, 6.837], [6.089, 3.212, 6.757], [1.055, 5.163, 12.524], [8.752, 9.887, 7.102], [2.376, 6.126, 6.271], [6.188, 8.374, 7.592], [5.011, 3.895, 5.754], [3.639, 1.667, 9.725], [4.343, 3.334, 12.826], [4.317, 0.94, 11.036], [9.232, 0.253, 5.802], [2.462, 5.256, 11.778], [0.075, 2.71, 13.948], [0.744, 7.982, 7.363], [3.233, 3.182, 7.572], [9.786, 8.64, 7.274], [1.092, 7.603, 8.899], [7.53, 5.58, 7.596], [8.826, 3.444, 6.381], [0.48, 1.343, 7.42], [0.002, 1.269, 5.86], [3.533, 9.895, 5.01], [4.198, 8.611, 14.05], [3.462, 3.5, 5.973], [7.404, 2.807, 5.91], [4.726, 8.61, 6.974], [8.807, 0.345, 8.421], [3.287, 2.171, 5.066], [8.902, 7.696, 10.937], [3.953, 1.818, 8.121], [0.13, 10.159, 11.587], [2.821, 0.724, 5.613], [3.622, 10.464, 12.281], [9.991, 2.781, 5.453], [4.972, 2.06, 11.997], [9.069, 2.975, 7.923], [4.652, 10.122, 13.64], [6.768, 6.92, 7.174], [9.789, 1.638, 8.48], [0.836, 6.633, 6.433], [3.312, 0.585, 16.229], [7.237, 9.408, 6.928], [3.389, 6.342, 12.564], [10.233, 1.825, 10.019], [0.528, 2.165, 12.49], [3.229, 7.18, 5.36], [1.272, 0.677, 5.099], [2.314, 5.788, 10.27], [6.761, 6.093, 11.082], [6.151, 8.298, 9.185], [1.256, 7.575, 18.74], [0.258, 2.746, 17.862], [5.967, 5.156, 19.8], [10.082, 5.309, 23.94], [2.025, 5.315, 23.98], [7.593, 3.566, 22.172], [1.59, 9.138, 17.475], [0.877, 0.059, 23.56], [8.361, 1.178, 16.971], [10.119, 3.558, 21.983], [2.026, 8.808, 23.98], [8.641, 9.568, 13.792], [4.826, 5.321, 23.922], [7.557, 1.73, 18.646], [3.457, 8.813, 22.445], [0.236, 0.214, 19.998], [10.23, 3.444, 19.718], [0.79, 5.161, 19.579], [4.828, 1.82, 23.923], [9.637, 4.034, 13.769], [10.119, 7.06, 21.984], [4.868, 7.065, 21.963], [2.072, 10.134, 19.307], [8.396, 3.607, 18.554], [8.71, 5.316, 22.468], [4.027, 8.761, 20.314], [8.709, 1.816, 22.467], [0.877, 7.061, 23.562], [7.595, 7.068, 22.172], [6.118, 0.069, 23.555], [4.827, 8.818, 23.919], [2.844, 3.713, 16.028], [0.878, 3.56, 23.562], [2.339, 0.061, 22.162], [4.867, 3.564, 21.967], [5.526, 4.414, 13.064], [8.948, 6.869, 18.219], [0.09, 8.331, 16.106], [6.119, 3.567, 23.555], [9.671, 1.526, 14.63], [3.474, 2.018, 16.862], [7.267, 5.318, 23.984], [3.757, 1.78, 20.281], [2.341, 3.564, 22.165], [10.082, 8.817, 23.939], [10.38, 1.36, 16.609], [6.153, 8.572, 16.65], [2.029, 1.81, 23.98], [10.432, 10.315, 17.973], [6.119, 7.068, 23.552], [5.819, 2.591, 18.661], [0.934, 1.986, 20.31], [2.317, 5.77, 18.408], [7.618, 5.432, 18.684], [6.668, 5.544, 16.922], [3.458, 1.813, 22.448], [7.27, 1.82, 23.99], [7.591, 0.07, 22.173], [4.529, 3.604, 19.713], [7.267, 8.82, 23.986], [3.457, 5.316, 22.447], [4.111, 0.011, 19.42], [2.338, 7.063, 22.16], [8.709, 8.819, 22.466], [9.427, 8.881, 20.277], [8.878, 1.588, 20.186], [4.311, 5.257, 15.695], [4.866, 0.066, 21.966], [10.087, 1.81, 23.936], [10.117, 0.057, 21.981], [10.104, 7.018, 19.818], [4.9, 6.956, 19.874], [7.827, 0.716, 13.755], [3.419, 4.094, 18.122], [4.018, 6.973, 18.066], [1.709, 0.253, 16.058], [9.767, 8.564, 12.448], [8.882, 5.369, 20.377], [1.004, 7.141, 15.004], [1.273, 8.304, 13.406], [5.591, 6.404, 12.527], [6.304, 10.372, 18.852], [6.698, 7.601, 19.206], [2.579, 7.892, 16.02], [1.127, 2.881, 15.168], [3.491, 5.457, 20.303], [7.387, 8.912, 18.0], [3.232, 3.858, 11.759], [4.595, 7.444, 16.063], [6.148, 10.305, 13.132], [4.252, 0.495, 14.922], [6.132, 4.814, 15.249], [3.011, 8.323, 12.444], [3.712, 9.971, 17.389]]}, "structure_after_r2SCAN": {"cell_angstrom": [10.5, 10.5, 29.0], "elements": "Si O O O O O Si O O O O O Si Si O Si O O O Si O O O Si O Si Si Si O O Si Si O Si Si Si O O O Si Si O Si O O Si O O O O O Si O Si O O O O Si O Si O Si O O O O O O O O O O O O O O O Hf Hf O O O O O Hf Hf Hf Hf O O O O O O O Hf O Hf Hf O Hf O Hf Hf O O O O O Hf O O O O O O Hf O O O Hf O O Hf Hf O Hf O O Hf O Hf Hf O Hf O O O O O O Hf Hf Te O O O Sc O Te O Sc O O O O O Te O Sc O O Te Sc O", "tags": "1101111100111111100001001000011101100010000010000010101010100010111001111112221212212121112122112122222122211121121221121211111222122122111222111111111111111111111111", "positions_angstrom": [[10.21, 1.11, 11.476], [1.771, 5.203, 16.551], [5.498, 1.942, 7.579], [3.507, 8.098, 9.743], [8.61, 1.206, 12.011], [5.156, 10.3, 10.177], [2.529, 6.9, 9.151], [6.238, 6.511, 14.452], [8.62, 5.064, 6.48], [3.021, 6.167, 7.786], [9.697, 6.63, 13.48], [3.761, 3.025, 14.2], [5.012, 8.69, 10.172], [9.986, 5.233, 12.719], [5.084, 8.156, 11.655], [8.335, 6.237, 10.528], [9.243, 5.091, 11.308], [2.45, 4.68, 5.577], [6.457, 4.384, 7.808], [3.416, 8.642, 6.041], [3.221, 0.674, 7.219], [8.37, 5.889, 8.943], [1.993, 8.897, 6.837], [6.089, 3.212, 6.757], [1.108, 5.111, 12.511], [8.752, 9.887, 7.102], [2.376, 6.126, 6.271], [6.188, 8.374, 7.592], [5.011, 3.895, 5.754], [3.642, 1.651, 9.719], [4.406, 3.304, 12.77], [4.348, 0.918, 11.005], [9.232, 0.253, 5.802], [2.507, 5.23, 11.756], [0.143, 2.651, 13.881], [0.744, 7.982, 7.363], [3.233, 3.182, 7.572], [9.786, 8.64, 7.274], [1.096, 7.606, 8.899], [7.53, 5.58, 7.596], [8.826, 3.444, 6.381], [0.48, 1.343, 7.42], [0.002, 1.269, 5.86], [3.533, 9.895, 5.01], [4.258, 8.582, 13.996], [3.462, 3.5, 5.973], [7.404, 2.807, 5.91], [4.726, 8.61, 6.974], [8.807, 0.345, 8.421], [3.287, 2.171, 5.066], [8.973, 7.666, 10.909], [3.953, 1.818, 8.121], [0.192, 10.097, 11.552], [2.821, 0.724, 5.613], [3.677, 10.443, 12.253], [9.991, 2.781, 5.453], [5.04, 2.033, 11.94], [9.069, 2.975, 7.923], [4.748, 10.078, 13.576], [6.768, 6.92, 7.174], [9.789, 1.638, 8.48], [0.836, 6.633, 6.433], [3.408, 0.502, 16.14], [7.237, 9.408, 6.928], [3.432, 6.322, 12.533], [10.275, 1.794, 10.003], [0.616, 2.101, 12.436], [3.229, 7.18, 5.36], [1.272, 0.677, 5.099], [2.308, 5.777, 10.26], [6.83, 6.08, 11.068], [6.173, 8.272, 9.182], [1.362, 7.501, 18.652], [0.387, 2.645, 17.762], [6.082, 5.102, 19.707], [10.209, 5.234, 23.837], [2.152, 5.24, 23.876], [7.72, 3.491, 22.068], [1.678, 9.048, 17.379], [1.004, -0.016, 23.457], [8.473, 1.092, 16.87], [10.246, 3.483, 21.88], [2.153, 8.733, 23.876], [8.681, 9.53, 13.786], [4.954, 5.246, 23.818], [7.669, 1.683, 18.525], [3.584, 8.738, 22.342], [0.34, 0.139, 19.893], [10.344, 3.369, 19.619], [0.904, 5.081, 19.501], [4.955, 1.745, 23.82], [9.684, 3.958, 13.698], [10.246, 6.985, 21.88], [4.995, 6.99, 21.86], [2.177, 10.06, 19.204], [8.535, 3.54, 18.424], [8.837, 5.241, 22.364], [4.146, 8.697, 20.21], [8.836, 1.741, 22.364], [1.004, 6.986, 23.459], [7.722, 6.993, 22.069], [6.245, -0.006, 23.452], [4.954, 8.743, 23.816], [2.924, 3.633, 15.978], [1.006, 3.485, 23.459], [2.466, -0.014, 22.058], [4.994, 3.489, 21.863], [5.581, 4.389, 13.001], [9.061, 6.773, 18.12], [0.161, 8.24, 16.045], [6.246, 3.492, 23.451], [9.739, 1.457, 14.546], [3.534, 1.922, 16.812], [7.394, 5.243, 23.881], [3.89, 1.709, 20.172], [2.468, 3.489, 22.061], [10.209, 8.742, 23.836], [10.491, 1.275, 16.509], [6.243, 8.526, 16.549], [2.156, 1.735, 23.876], [10.542, 10.234, 17.869], [6.246, 6.993, 23.448], [5.947, 2.568, 18.534], [1.033, 1.907, 20.215], [2.424, 5.698, 18.339], [7.728, 5.349, 18.579], [6.738, 5.486, 16.839], [3.586, 1.738, 22.344], [7.397, 1.745, 23.886], [7.718, -0.005, 22.07], [4.652, 3.536, 19.612], [7.394, 8.744, 23.882], [3.584, 5.24, 22.344], [4.203, -0.062, 19.31], [2.466, 6.988, 22.057], [8.836, 8.744, 22.362], [9.535, 8.804, 20.169], [8.978, 1.517, 20.073], [4.388, 5.184, 15.629], [4.993, -0.009, 21.863], [10.214, 1.735, 23.832], [10.244, -0.018, 21.877], [10.206, 6.94, 19.711], [5.02, 6.893, 19.778], [7.89, 0.682, 13.711], [3.524, 4.021, 18.035], [4.123, 6.918, 17.976], [1.812, 0.159, 15.934], [9.807, 8.52, 12.442], [8.987, 5.288, 20.275], [1.054, 7.034, 14.958], [1.311, 8.212, 13.376], [5.635, 6.389, 12.49], [6.406, 10.319, 18.735], [6.804, 7.557, 19.09], [2.638, 7.772, 15.924], [1.197, 2.814, 15.095], [3.607, 5.395, 20.201], [7.471, 8.869, 17.886], [3.287, 3.839, 11.717], [4.673, 7.388, 16.008], [6.232, 10.26, 13.031], [4.397, 0.463, 14.864], [6.197, 4.766, 15.176], [3.035, 8.305, 12.409], [3.805, 9.86, 17.271]]}, "run_times": ["melt and quench of 2 cells with the learned potential PET-MAD, 64 runs (166 atoms): 2,055 to 4,814 s each on 4 vCPUs (AMD EPYC, Intel Xeon).", "r²SCAN relaxation, 128 runs (166 atoms): 116 to 928 s each on 16 vCPUs (AMD EPYC, Intel Xeon).", "HSE06 single point, 4 runs (166 atoms): 445 to 542 s each on 16 vCPUs (AMD EPYC)."]}